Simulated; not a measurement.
{"formula": "BaPt5Si2", "space_group": "Immm", "property": "orbital make-up of the electronic states", "method": {"name": "r²SCAN, with Löwdin's projections of the states", "program": "our DFT code", "known_error": "In our tests on 61 crystals, our DFT code and VASP agreed within 0.05 eV on a centre and 1 point on a share nine times in ten, but another choice of orbitals often changes a share by 10 to 60% of itself, and typically moves a centre by 0.1 eV, or by 0.3 for an early metal's d and 0.7 for a metal's p."}, "notes": ["Our DFT code projects the states on free atoms' orbitals, made orthogonal by Löwdin's method, and our own script averages over energy, so counts and shares are approximate.", "A shell's centre is the mean energy of the middle 80% of its filled states, over all its element's atoms, and its marks are the means around their 10% and 90% points. Its count includes its share of the bonds, so a formally empty shell has one too.", "Energies are from the Fermi level, and states are counted down to −12 eV, or −17 for Ba 5p and Si 3p. A shell may have gaps between its marks, so its centre is a mean and needn't be a level. Weight in a distant band can pull a mark far out, and the centre too.", "Densities of states are of both spins, and are converged to about 5%, except beside narrow peaks and in dips. Those at the Fermi level are averaged over about 0.1 eV, so beside a steep edge they take in its tail.", "The rest of the states lies in shells that aren't named, such as most elements' outer s, or in no orbital, as between the atoms. Most metals' empty p shells aren't projected on, so their neighbours' counts and shares take in part of that weight.", "The empty d shell of Ba is projected on for the shares, and not for the counts.", "The d shell of Ba is wide enough to take in part of the neighbours' states, so its weight at the Fermi level can be too high.", "These states are calculated without spin–orbit coupling, which would split Ba 5p and Pt 5d."], "structure": {"cell": {"a": 3.968, "b": 7.071, "c": 10.131}, "sites": [["Ba", "2a", 0, 0, 0], ["Pt", "2d", 0.5, 0, 0.5], ["Pt", "8l", 0, 0.194, 0.341], ["Si", "4j", 0.5, 0, 0.2641]], "relaxed_in": "r²SCAN", "starting_structure": "a calculated one from the Open Quantum Materials Database"}, "values": {"filled_shells": {"Ba 5p": {"electrons_per_atom": 6.0, "centre_eV": -13.16, "lower_mark_eV": -13.5, "upper_mark_eV": -11.1}, "Pt 5d": {"electrons_per_atom": 9.1, "centre_eV": -3.8, "lower_mark_eV": -6.2, "upper_mark_eV": -1.8}, "Si 3p": {"electrons_per_atom": 2.9, "centre_eV": -5.02, "lower_mark_eV": -7.8, "upper_mark_eV": -0.9}}, "states_at_the_fermi_level_per_eV_per_atom": 0.37, "mean_states_per_eV_per_atom_in_ranges_from_the_fermi_level": {"−1.5 to 0 eV": 0.37, "−0.3 to 0 eV": 0.35, "0 to 0.3 eV": 0.41, "0 to 1.5 eV": 0.45}, "shares_at_the_fermi_level_percent": {"Pt 5d": 44, "Si 3p": 24, "Ba 5d": 15, "the rest": 17}, "states_at_the_fermi_level_per_eV_per_atom_of_its_element": {"Ba 5d": 0.45, "Pt 5d": 0.25, "Si 3p": 0.36}}, "ground_state": {"method": "r²SCAN", "program": "our DFT code", "energy_above_hull_meV_per_atom": 47, "magnetic_order": "none"}, "notes_on_the_results": {"notes": ["Within 1.5 eV of the Fermi level the density of states, per eV and atom and averaged over about 0.1 eV, is highest (0.56) at +0.75 eV. Within 1.5 eV of the Fermi level it is lowest (0.33) at −1.00 eV."]}, "run_times": {"this_property": ["Our DFT code, r²SCAN single point with density of states, 2 runs (8 atoms, 10×10×10 k-mesh, 19×19×19 k-mesh for the density of states): 49 to 50 s each on 16 vCPUs (AMD EPYC).", "Of these, the runs added for the analysis of the shells (methods run: r²SCAN) used 13 vCPU-minutes.", "Of these, the runs added for the analysis of the Fermi level (methods run: r²SCAN) used 13 vCPU-minutes.", "A calculation may also rest on runs that weren't added for it."]}}